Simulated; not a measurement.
{"formula": "Ca6PtAg3", "space_group": "P2_1/m", "property": "electric field gradients and quadrupole couplings", "method": {"name": "r²SCAN", "program": "dft", "known_error": "In our tests on 74 crystals, 83 quadrupole couplings of various elements lay typically 10% from the measured ones, and within 25% four times in five, though small ones can be far off."}, "notes": ["The gradients are for atoms at rest. Vzz is the tensor's principal value of largest size. A coupling is the size of eQVzz/h, for the isotope's tabulated quadrupole moment Q (Stone, IAEA, INDC(NDS)-0833, 2021). A site's number counts its element's sites in the structure's order.", "Spin–orbit coupling is left out, which can move the gradients at and beside Pt. In our tests it moved some heavy elements' by next to nothing, and Bi's in Bi₂Se₃ by over half."], "caution": "Some of these results are doubtful; see the notes after them.", "structure": {"cell": {"a": 11.194, "b": 4.143, "c": 13.492, "beta": 110.54}, "sites": [["Ca", "2e", 0.017, 0.25, 0.3817], ["Ca", "2e", 0.0796, 0.25, 0.9054], ["Ca", "2e", 0.4094, 0.25, 0.5783], ["Ca", "2e", 0.647, 0.25, 0.8841], ["Ca", "2e", 0.6554, 0.25, 0.2116], ["Ca", "2e", 0.7408, 0.25, 0.6721], ["Pt", "2e", 0.4246, 0.25, 0.2858], ["Ag", "2e", 0.1477, 0.25, 0.156], ["Ag", "2e", 0.408, 0.25, 0.9676], ["Ag", "2e", 0.8039, 0.25, 0.466]], "relaxed_in": "r²SCAN", "starting_structure": "a calculated one from the Alexandria database"}, "values": {"sites": {"Ca1": {"Vzz_1e21_V_per_m2": -0.27, "asymmetry": 0.92, "Vzz_axis": "along b", "isotope": "43Ca", "quadrupole_coupling_size_MHz": 0.268, "highest_NQR_line_MHz": 0.052}, "Ca2": {"Vzz_1e21_V_per_m2": -1.05, "asymmetry": 0.07, "Vzz_axis": "towards a neighbouring Ag", "isotope": "43Ca", "quadrupole_coupling_size_MHz": 1.03, "highest_NQR_line_MHz": 0.221}, "Ca3": {"Vzz_1e21_V_per_m2": 2.45, "asymmetry": 0.5, "Vzz_axis": "at 86° to its shortest bond (to Pt)", "isotope": "43Ca", "quadrupole_coupling_size_MHz": 2.42, "highest_NQR_line_MHz": 0.505}, "Ca4": {"Vzz_1e21_V_per_m2": 1.53, "asymmetry": 0.73, "Vzz_axis": "at 72° to its shortest bond (to Pt)", "isotope": "43Ca", "quadrupole_coupling_size_MHz": 1.51, "highest_NQR_line_MHz": 0.306}, "Ca5": {"Vzz_1e21_V_per_m2": -1.61, "asymmetry": 0.3, "Vzz_axis": "at 47° to its shortest bond (to Ag)", "isotope": "43Ca", "quadrupole_coupling_size_MHz": 1.58, "highest_NQR_line_MHz": 0.337}, "Ca6": {"Vzz_1e21_V_per_m2": 1.81, "asymmetry": 0.38, "Vzz_axis": "at 73° to its shortest bond (to Pt)", "isotope": "43Ca", "quadrupole_coupling_size_MHz": 1.79, "highest_NQR_line_MHz": 0.378}, "Pt": {"Vzz_1e21_V_per_m2": null}, "Ag1": {"Vzz_1e21_V_per_m2": -5.23, "asymmetry": 0.54}, "Ag2": {"Vzz_1e21_V_per_m2": 7.0, "asymmetry": 0.58}, "Ag3": {"Vzz_1e21_V_per_m2": -3.65, "asymmetry": 0.62}}}, "ground_state": {"method": "r²SCAN", "program": "dft", "energy_above_hull_meV_per_atom": 83, "magnetic_order": "none"}, "notes_on_the_results": {"notes": ["In 10²¹ V/m², Vzz comes out as +10.8 (asymmetry 0.62) at Pt. That isn't given as a value, since it's what is left of large parts that cancel, on which our codes have disagreed.", "At Ca1, a coarser mesh of k-points changes the gradient by 9%.", "At Ag1, Ag2 and Ag3, a coarser mesh of k-points may change the gradient by up to a quarter, or by 0.04 × 10²¹ V/m² where it is small.", "Where the asymmetry is near 1, Vzz's sign and axis say little."]}, "run_times": {"this_property": ["r²SCAN single point with electric field gradients, 2 runs (20 atoms): 18 s (160 k-points) and 32 s (320 k-points) on 16 vCPUs (AMD EPYC)."]}}